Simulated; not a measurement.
{"formula": "Mg2Si2AsP3", "space_group": "C2", "property": "point defect", "of": {"defect": "Pm on Mg's site"}, "method": {"name": "HSE06 supercell at one k-point, with the atoms held where r²SCAN left them after a search in PBEsol, and corrected for its size, with the 4f electrons of Pm held in the core, as many as Pm³⁺ has", "program": "VASP 6.6.1, with our DFT code for the band gap and the permittivities, and pydefect 0.10.1 for the correction", "known_error": "This sort of defect wasn't checked systematically, but donors' levels deeper than 0.1 eV were 0.3 eV from measured ones on average, and anion vacancies' 0.5 eV; any level at which the 4f shell of Pm gains or loses an electron is missing, and so is any charge that needs one."}, "notes": ["Charges from +1 to −3 were calculated, in a supercell of 48 atoms whose images lie 10.5 Å apart. There, at one mean-value k-point, away from Γ, VASP relaxed 20 defect structures with PBEsol, and then, with r²SCAN, the best at each charge that the defect held. A relaxation stops, often at its first step in the second functional, once it is predicted to gain under 4 meV more in the first or 8 meV in the second, and that gain is counted. One that runs out of steps may have up to 50 meV left. The size correction (after Kumagai and Oba) uses a static permittivity of 10.2 to 10.6 by axis.", "The 4f electrons of Pm are held in the core, so any band edge, level or trapping that they would bring is left out.", "Only the nearest neighbours are listed, so longer bonds may be left out.", "A shallow level's depth isn't the hybrid's own, since the model takes its mass and permittivity from the study in r²SCAN.", "The remaining notes are on the crystal's structure and ground state.", "The gap in r²SCAN is typically 20 to 30% too narrow, by our tests."], "structure": {"cell": {"a": 11.771, "b": 5.752, "c": 5.788, "beta": 118.86}, "sites": [["Mg", "4c", 0.129, 0, 0.8723], ["Si", "4c", 0.127, 0.512, 0.3821], ["As", "2a", 0, 0.2937, 0], ["P", "2b", 0, 0.7171, 0.5], ["P", "4c", 0.2502, 0.2594, 0.7063]], "relaxed_in": "r²SCAN", "starting_structure": "a calculated one from the Open Quantum Materials Database"}, "values": {"host_band_gap_eV": 1.93, "stable_charges": [1, 0], "transition_levels": [{"charges": "+1/0", "above_valence_band_eV": 1.89, "below_conduction_band_eV": 0.04, "kind": "shallow donor"}]}, "ground_state": {"method": "r²SCAN", "program": "our DFT code", "energy_above_hull_meV_per_atom": 3, "magnetic_order": "none"}, "notes_on_the_results": {"notes": ["VASP then ran HSE06 on two of the defect's structures and on the perfect cell, with the atoms held. Those are the states that were stable in r²SCAN or might become so, and the hybrid hasn't tested any other charge. The valence-band top is the perfect cell's highest level, moved by r²SCAN's step from its k-point to the true top, and the gap of 1.9 eV is HSE06's by our DFT code.", "As the Fermi level rises through the gap, the defect's charge goes from +1 to 0. (+1/0) is shallow: no deeper state of its electron was found, and a hydrogen-like model with a calculated band mass of 0.35 free-electron masses binds it by roughly 0.045 eV. No negative state was found to be stable in the gap.", "Counting from the valence-band top, the study from r²SCAN's energies, in the same gap, has (+1/0) shallow, about 0.045 eV from the conduction-band bottom by a hydrogen-like model.", "At a charge of +1, it has 3 P at 2.76 Å and 1 As at 2.96 Å, where Mg had 3 P at 2.55 Å and 1 As at 2.61 Å, and lies 0.6 Å off the site."]}, "run_times": {"this_property": ["Our DFT code, r²SCAN single point (8 atoms, 60 k-points): 11 s on 4 vCPUs (AMD EPYC).", "Our DFT code, HSE06 single point with band energies (8 atoms, 60 k-points, bands at 4 k-points): 62 s on 16 vCPUs (AMD EPYC).", "Our DFT code, r²SCAN single point with band energies (8 atoms, 5×5×5 k-mesh, bands at 4 k-points): 10 s on 4 vCPUs (AMD EPYC).", "Our DFT code, r²SCAN DFPT Γ-point phonons, permittivity and Born charges with their ground state (8 atoms, 96 k-points, further k-points of its own for the field's response): 38 s on 16 vCPUs (AMD EPYC).", "pydefect, finite-size charge corrections, 22 runs: 2 to 3 s each on 4 vCPUs (AMD EPYC), summing to 61 s.", "Its runs, timed or not, include those on the perfect crystal, and the semilocal search for the defect's structures."]}}